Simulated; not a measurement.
{"title": "H₂O breaking the Si–Si chain bond of (*Si)(*SiF)₂SiF, on Si(110), with one F on each top Si atom", "sort": "cleavage of a chain bond", "process": "chemical etching, by neutral molecules or atoms in a vacuum, with no ions, light or solvent", "equation": "(*Si)(*SiF)₂SiF + H₂O(g) → (*Si)(*SiF)SiF(OH) + *SiHF", "notation": "A star marks an atom that is bound to the rest of the solid, a dot a dangling bond, and (g) one molecule or atom in the gas.", "surface": "Si(110), with one F on each top Si atom. It was made from the H-ended face, with F in place of each H.", "molecules": ["H₂O, water"], "series": [{"series": "A molecule breaks one of a surface atom's bonds (the proton's relay: none; the surface: Si(110), with one F on each top Si atom; the site: 1; the bond: to *SiF (a chain bond); the atom's end groups: F; the atom's bonds to the solid: 3)", "what_changes": "the etchant", "here": "H₂O"}, {"series": "A molecule breaks one of a surface atom's bonds (the etchant: H₂O; the proton's relay: none; the atom's end groups: F; the atom's bonds to the solid: 3; the kind of bond: one to the solid)", "what_changes": "the surface and its site, and where an atom has unlike bonds the one that breaks", "here": "Si(110), with one F on each top Si atom; site 1; (*Si)(*SiF)₂SiF; bond to *SiF (a chain bond)"}, {"series": "A molecule breaks one of a surface atom's bonds (the etchant: H₂O; the proton's relay: none; the surface: Si(110), with one F on each top Si atom; the site: 1; the atom's end groups at first: F; the kind of bond: one to the solid; the earlier steps' gas: F₂)", "what_changes": "the number of earlier steps on that atom", "here": "0, (*Si)(*SiF)₂SiF, bond to *SiF (a chain bond)"}], "method": {"slab": "The slab was cut from the bulk crystal, with 5 atomic layers and an H-capped back. The lowest layer and its H are held. For this record DFT relaxed all but the 24 held atoms of the slab's 84 (Si₆₀H₁₂F₁₂), in a periodic cell of 11.53 by 10.87 Å at 90° (1.25 nm²) that is 25 Å high. The cell's sides and the held atoms' places were set beforehand, with our DFT code, another plane-wave PAW code.", "dft": "Plane-wave PAW DFT in VASP 6.6.1, with a cutoff of 500 eV, a 2×2 mesh of k-points shifted from Γ by 0.5 and 0.5 of a step, Gaussian smearing of 0.01 eV and a dipole correction. Each gas is one molecule in a box, at the same cutoff. The PAW datasets are VASP's F_GW_new, H_GW, O_GW_new and Si, whose projectors are applied in real space on slabs. Structures were converged on r²SCAN+rVV10's own forces, to 0.03 eV/Å unless a doubt says otherwise, by our optimiser, in which a learned potential only chooses the next point. Each energy is then a single point from a fresh start, with its total moment held at a whole number. Where a closed shell on a slab had orbitals that polarise easily, or a narrow gap, a start with opposed moments was tried too, and a triplet if that won, if the gap was narrow or, in r²SCAN+rVV10, if one atom had filled and empty levels close together. A molecule with a small gap was tried at other total moments. Other methods began from r²SCAN+rVV10's moments, and on a slab kept an open shell's total. The lowest state is given, and that search can miss a lower one. The values in HSE06-D3(BJ), rev-vdW-DF2 and RPBE are such single points on r²SCAN+rVV10's structures, and not those methods' own minima or saddles. RPBE has no dispersion term, so can put a state that dispersion binds, as it does a large adsorbed molecule, far too high. Short launches in RPBE start each run, seed its spins, and print the charges of r²SCAN+rVV10's orbitals, which they then hold still. Their energies and forces, of which VASP can warn, aren't used. HSE06's exact exchange is on VASP's coarser grid (PRECFOCK = Fast), which by an estimate puts about 1% of such cases off by 0.02 to 0.05 eV, or over 10% of a small value.", "search": "Paths were searched with the potential PET-MAD (PET-MAD-S 1.6, learned from r²SCAN without spin), with D3(BJ) added. From 2 choices of reacting atoms it relaxed 101 poses with the bonds half made, tried to climb from 8 of them to saddles, and drove the bonds from 10 other starts, and found 9 paths, repeats included. One of the lowest paths was then tried in DFT. Each saddle has a negative curvature in DFT, and was followed down on both sides. A lower path, or another reaction altogether, may exist. Any barrier between the gas and the path's start wasn't searched for in DFT. Beside those counts, a second search from 26 new starts, with another learned potential, offered DFT no further path. The lowest product was also sought by a second search, from new starts.", "clusters": "A value “on a cluster” is the slab's in HSE06-D3(BJ), plus the named method's less HSE06-D3(BJ)'s on H14F2OSi6, which is cut from each structure around the reacting atoms, with H on its 12 cut bonds. A gas is its own cluster. Those runs are PySCF's, all-electron and scalar-relativistic (X2C), with density fitting and no counterpoise correction. The functionals are in x2c-TZVPPall with added diffuse functions, and the VV10 and rVV10 terms are evaluated on densities that were converged without them. CCSD(T) is on restricted Hartree–Fock orbitals in x2c-TZVPPall, with a frozen core, and without the empty natural orbitals that MP2 and HSE06 hardly fill. MP2 adds those orbitals and the step to x2c-QZVPPall with diffuse functions, without extrapolating. Whatever the cluster leaves out, such as most of a molecule's binding by dispersion, stays the hybrid's. As a test of the cut, the change from r²SCAN+rVV10 to HSE06-D3(BJ) in the barrier differs by 0.03 eV between cluster and slab, or 1% of that value. In six steps of deposition, ωB97M-V's values on a cluster lay a mean 0.07 eV (6%) from its values on the whole slab in our DFT code, mostly binding more, and 0.19 eV (25%) for one adsorption.", "zero_point_terms": "They are harmonic, from the vibrations of 11 atoms at and around the reacting bonds, with all the others held. DFT's are from central differences of 0.03 Å, which soften the turning of an X–H, so that a free H₂'s or HF's reads up to about 200i cm⁻¹. "}, "known_errors": ["Where 17 saddles from the same search were set against experiments, mostly for small molecules on silicon and metals, r²SCAN+rVV10's energy from the gas was off by 0.38 eV on average (70% of their mean size), and too low in 16. Against seven measured activation energies of eliminations from silanes, halodisilanes and germanes in the gas, r²SCAN+rVV10 with zero-point terms was off by 0.18 eV on average (8%), and missed our mark on the changes between like reactions (0.28 eV off, or about 100% of their mean size). On those molecules ωB97M-V (7%) and CCSD(T) (5%) met our marks. The highest step of one atom's removal didn't predict the measured activation energies of eight whole etches of Si and SiO₂, and missed our mark. Three of those, all by halogens or their atoms, had a stage for which no path to a stable product was found, and the other five were off by 0.8 eV on average (about 80%). These checks, and any counts of repeated searches, are from calculations in our DFT code, another code. The quickest 26 of 28 steps that were searched afresh in both codes had the same sort of outcome, though in one a search found only a part of the path. Their r²SCAN+rVV10 barriers and other energies differed by a mean 0.018 eV (under 2%), and by at most 0.05 eV but for two reaction energies (0.13 and 0.28 eV), whose searches probably found different products. The other 2 weren't compared.", "In a random 44 steps with a whole barrier, a harder search from another seed moved that by a mean 0.04 eV (3%), and lowered no highest saddle by over 0.05 eV, but in two it found only a barrier 0.3 or 0.5 eV (5 or 48%) higher. Of eight with a partial or stray path, it lowered one by 1.05 eV (75% of those barriers' mean). Of 11 with no barrier, it gave a saddle in one. ", "Energies are electronic ones, extrapolated to no smearing, with no zero-point, thermal or entropy terms and no spin–orbit coupling. They hold for this slab and coverage, and the slab's size wasn't varied for this case."], "reacting_bonds": {"mechanism_searched": "The reacting Si atom gains OH, and the Si atom from which it parts gains H.", "site_and_mechanism": "directly", "bonds_to_form": ["Si49–O85", "Si58–H86"], "bonds_to_break": ["O85–H86", "Si49–Si58"]}, "outcome": "One saddle was found on the path.", "values": [{"quantity": "barrier"}, {"quantity": "saddle's energy from the gas"}, {"quantity": "reverse barrier"}, {"quantity": "adsorption energy", "definition": "The energy of the path's start less that of the reactants apart. It's negative where the gas binds, before it reacts. Only places near the reacting sites were searched.", "eV": {"r²SCAN+rVV10": -0.43, "CCSD(T) on a cluster": -0.31, "HSE06-D3(BJ)": -0.32, "rev-vdW-DF2": -0.36, "RPBE": 0.03, "ωB97M-V on a cluster": -0.38}, "agreement": "The slab's 3 methods with dispersion agree on the sign, and span 0.11 eV, or 26% of r²SCAN+rVV10's value.", "zero_point_term_to_add_eV": {"r²SCAN+rVV10": 0.07}}, {"quantity": "reaction energy", "definition": "The energy of the path's end less that of the reactants apart. It's negative where the step releases energy. The product is the minimum in which this path ends, and may not be the lowest.", "eV": {"r²SCAN+rVV10": -0.24, "CCSD(T) on a cluster": -0.12, "HSE06-D3(BJ)": -0.04, "rev-vdW-DF2": -0.06, "RPBE": 0.66, "ωB97M-V on a cluster": -0.21}, "agreement": "The slab's 3 methods with dispersion agree on the sign, and span 0.20 eV, or 83% of r²SCAN+rVV10's value. RPBE, without dispersion, has the opposite sign to r²SCAN+rVV10.", "zero_point_term_to_add_eV": {"r²SCAN+rVV10": 0.03}}], "notes": ["A separate search over sites and conformers found no product of this equation alone that lies more than 0.05 eV below this path's."], "states": {"about": "All of these are r²SCAN+rVV10's, unless a key names another method. An atom's number is its place in the cell, and a bonded neighbour is any atom within about 1.3 times the sum of the covalent radii, which at a saddle can be a mere contact. Energies count from the surface before the step, with any arriving gas far away. An imaginary wavenumber is from DFT's curvature along a direction that the optimiser's model gave, so its size is roughly a lower limit. Stiff vibrations are the harmonic ones above 1300 cm⁻¹, of the atoms around the reacting bonds alone. A slab's gap and edges are those of the whole thin slab at its k-points, surface states and underside included, so they aren't the material's own. Those points omit Γ, so they can overstate even the slab's gap, and serve only to compare states. Where a molecule has no bound empty level, its LUMO is a state of its box. The dipole is the whole cell's, and is positive where its positive end is on top. Bader's charges are left out where their basins were doubtful, and on a slab with covalent bonds between like atoms, where their signs can mislead. Hirshfeld's are on another scale, and are usually several times smaller. ", "in_order": [{"state": "the surface before the step", "is": "a minimum", "lengths_Å": {"Si49–Si58": 2.35}, "bonded_neighbours_Å": {"Si49": "F73 1.60, Si56 2.35, Si58 2.35, Si46 2.36", "Si58": "F82 1.61, Si51 2.35, Si49 2.35, Si40 2.36"}, "hirshfeld_charges_e": {"Si49": 0.18, "Si58": 0.18}, "gap_eV": {"r²SCAN+rVV10": 2.0, "HSE06-D3(BJ)": 2.43}, "band_edges_from_the_vacuum_eV": {"r²SCAN+rVV10": {"highest_filled": -7.01, "lowest_empty": -5.02}, "HSE06-D3(BJ)": {"highest_filled": -7.38, "lowest_empty": -4.95}}, "dipole_e_Å": -1.21}, {"state": "the arriving gas", "is": "a molecule of H₂O", "lengths_Å": {"O85–H86": 0.96}, "stiff_vibrations_per_cm": [1629, 3778, 3882], "bonded_neighbours_Å": {"O85": "H86 0.96, H87 0.96", "H86": "O85 0.96"}, "hirshfeld_charges_e": {"O85": -0.31, "H86": 0.15}, "homo_lumo_gap_eV": {"r²SCAN+rVV10": 7.19, "HSE06-D3(BJ)": 7.95}}, {"state": "the path's start", "is": "a minimum", "energy_eV": -0.43, "lengths_Å": {"Si49–O85": 2.62, "Si58–H86": 3.27, "O85–H86": 0.97, "Si49–Si58": 2.34}, "stiff_vibrations_per_cm": [1612, 3740, 3845], "bonded_neighbours_Å": {"Si49": "F73 1.61, Si58 2.34, Si56 2.35, Si46 2.39", "Si58": "F82 1.61, Si51 2.34, Si49 2.34, Si40 2.36", "O85": "H87 0.96, H86 0.97", "H86": "O85 0.97"}, "hirshfeld_charges_e": {"Si49": 0.17, "Si58": 0.17, "O85": -0.23, "H86": 0.16}, "gap_eV": {"r²SCAN+rVV10": 2.0, "HSE06-D3(BJ)": 2.44}, "dipole_e_Å": -0.81}, {"state": "the saddle", "is": "a saddle", "energy_eV": 2.46, "lengths_Å": {"Si49–O85": 1.67, "Si58–H86": 1.74, "O85–H86": 2.19, "Si49–Si58": 2.54}, "angles_deg": {"H86–O85–Si49": 65, "Si58–Si49–O85": 76, "O85–H86–Si58": 86, "Si49–Si58–H86": 56}, "imaginary_wavenumber_per_cm": 1315, "stiff_vibrations_per_cm": [1635, 3746], "bonded_neighbours_Å": {"Si49": "F73 1.67, O85 1.67, Si56 2.38, Si46 2.43, Si58 2.54", "Si58": "H86 1.74, F82 1.82, Si40 2.32, Si51 2.33, Si49 2.54", "O85": "H87 0.97, Si49 1.67", "H86": "F82 1.19, Si58 1.74"}, "hirshfeld_charges_e": {"Si49": 0.2, "Si58": 0.15, "O85": -0.28, "H86": 0.1}, "gap_eV": {"r²SCAN+rVV10": 1.79, "HSE06-D3(BJ)": 2.24}, "dipole_e_Å": -0.99, "other_bonds_since_the_reactants": "F82–H86 formed"}, {"state": "the path's end", "is": "a minimum", "energy_eV": -0.24, "lengths_Å": {"Si49–O85": 1.65, "Si58–H86": 1.51, "O85–H86": 2.26, "Si49–Si58": 3.03}, "stiff_vibrations_per_cm": [2022, 3763], "bonded_neighbours_Å": {"Si49": "F73 1.62, O85 1.65, H86 1.86, Si56 2.36, Si46 2.38", "Si58": "H86 1.51, F82 1.59, Si40 2.32, Si51 2.33", "O85": "H87 0.97, Si49 1.65", "H86": "Si58 1.51, Si49 1.86"}, "hirshfeld_charges_e": {"Si49": 0.28, "Si58": 0.25, "O85": -0.26, "H86": -0.09}, "gap_eV": {"r²SCAN+rVV10": 2.0, "HSE06-D3(BJ)": 2.44}, "dipole_e_Å": -1.03, "other_bonds_since_the_reactants": "Si49–H86 formed"}]}, "structures": {"about": "Positions in Å of the reacting groups and the atoms that hold them, with the vacuum along +z. The minima and saddles are r²SCAN+rVV10's. The slab is periodic in its plane, so two bonded atoms may be printed a cell apart.", "the path's start": "Si40 7.68 6.78 12.95; Si46 5.76 2.78 12.98; Si49 5.77 4.11 14.97; Si51 9.61 4.08 14.87; Si56 3.83 5.44 14.89; Si58 7.70 5.43 14.88; F73 5.80 2.91 16.04; F82 7.80 6.45 16.13; O85 5.65 5.12 17.38; H86 5.86 6.05 17.52; H87 6.24 4.63 17.97", "the saddle": "Si40 7.70 6.83 12.87; Si46 5.79 2.79 13.03; Si49 5.64 3.88 15.20; Si51 9.60 4.06 14.85; Si56 3.85 5.43 14.94; Si58 7.65 5.31 14.63; F73 4.62 2.65 15.66; F82 7.44 6.36 16.11; O85 6.65 3.67 16.51; H86 6.46 5.74 15.83; H87 6.49 2.89 17.05", "the path's end": "Si40 7.79 6.93 12.87; Si46 5.72 2.67 13.00; Si49 5.44 3.71 15.12; Si51 9.57 4.08 14.84; Si56 3.82 5.42 14.95; Si58 7.79 5.58 14.75; F73 4.57 2.55 15.85; F82 7.59 6.43 16.07; O85 6.72 3.79 16.17; H86 6.46 5.02 14.29; H87 6.83 3.06 16.79"}, "run_times": ["search for the step's paths with the learned potential PET-MAD and D3(BJ) (87 atoms): 1,257 s on 16 vCPUs (AMD EPYC).", "starts for a second search with the learned potential PET-MAD and D3(BJ) (87 atoms): 196 s on 8 vCPUs (AMD EPYC).", "searches for saddles and their ends with a learned potential, and not DFT (87 atoms): 79 s on one shared H100.", "search for the lowest product with the learned potential PET-MAD and D3(BJ) (87 atoms): 190 s on 16 vCPUs (Intel Xeon).", "first guesses at the step's saddles with the learned potential PET-MAD and D3(BJ) (87 atoms): 147 s on 16 vCPUs (Intel Xeon).", "relaxations with a learned potential, and not DFT (87 atoms): 68 s on one shared H100.", "checks of the proposed structures with the learned potential PET-MAD and D3(BJ) (87 atoms): 19 s on 8 vCPUs (AMD EPYC).", "single points of a molecule or a capped cluster in HSE06-D3(BJ), ωB97M-V, r²SCAN+rVV10, in a triple-zeta basis, in PySCF, 5 runs (3 to 23 atoms): 12 to 258 s each on 8 vCPUs (AMD EPYC, Intel Xeon).", "CCSD(T) of a molecule or a capped cluster in a triple-zeta basis, with MP2 in a quadruple-zeta one, in PySCF, 4 runs (20 to 23 atoms): 685 to 1,309 s each on 16 vCPUs (AMD EPYC, Intel Xeon).", "CCSD(T) of a molecule or a capped cluster in a triple-zeta basis, with MP2 in a quadruple-zeta one, in PySCF (3 atoms): 6 s on 8 vCPUs (AMD EPYC)."]}